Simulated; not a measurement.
{"formula": "Ni2P2O7", "space_group": "P2_1/c", "property": "electronic permittivity and Born charges", "method": {"name": "HSE06 perturbation theory, with the ions held, on the structure from r²SCAN+U (U = 2.4 eV on Ni), in its magnetic order", "program": "dft", "known_error": "In our tests of HSE06 on 15 magnetic insulators, beside four in which it gave no value or didn't finish, the electronic permittivity was typically 6% from the measured one, and no crystal's mean error was much over 10%, except in two compounds of Eu, whose values were 20 and 51% too high."}, "notes": ["The indices and the reflectance, at normal incidence, hold well below the gap and above the vibrations, and the polarisability is by Clausius and Mossotti's relation. A single permittivity is a mean over directions, and the single index and the reflectance follow from the mean electronic permittivity. The principal indices are listed lowest first, and the birefringence is their spread.", "Tensors have x along a and y in the plane of a and b, and a Born tensor is that of the atom at its site's listed position, with a row for each direction of the field. An element's sites are numbered in the structure's order.", "The structure's stability wasn't tested in HSE06.", "The remaining notes are on the crystal's structure and ground state.", "In our tests on oxides of divalent Mn or Ni, the gap in r²SCAN with a U was mostly too narrow, by up to 1.8 eV.", "r²SCAN+U can choose the wrong magnetic order, or give one to a crystal that really has none."], "structure": {"cell": {"a": 4.474, "b": 9.902, "c": 5.209, "beta": 97.39}, "sites": [["Ni", "4e", 0.4031, 0.1565, 0.5818], ["P", "4e", 0.1426, 0.6119, 0.3428], ["O", "2a", 0, 0, 0], ["O", "4e", 0.1165, 0.2046, 0.2605], ["O", "4e", 0.2864, 0.5425, 0.1271], ["O", "4e", 0.3817, 0.6788, 0.5369]], "relaxed_in": "r²SCAN+U (U = 2.4 eV on Ni)", "starting_structure": "a measured one from the Crystallography Open Database"}, "values": {"electronic_permittivity": 3.13, "refractive_index": 1.77, "principal_refractive_indices": [1.765, 1.77, 1.776], "birefringence": 0.012, "reflectance_below_the_gap": 0.077, "electronic_polarisability_Å3_per_formula_unit": 11.4, "electronic_permittivity_tensor": [[3.11, 0, 0], [0, 3.16, 0], [0, 0, 3.13]], "born_charges_e": [{"site": "Ni", "mean": 2.3, "tensor": [[2.16, -0.05, 0.02], [-0.04, 2.4, 0.08], [0, 0.02, 2.33]]}, {"site": "P", "mean": 4.04, "tensor": [[4.16, 0.02, -0.12], [0.28, 4.0, -0.05], [-0.06, -0.23, 3.95]]}, {"site": "O1", "mean": -2.08, "tensor": [[-1.78, 1.04, 0.82], [1.14, -2.61, -1.18], [0.8, -1.18, -1.86]]}, {"site": "O2", "mean": -1.75, "tensor": [[-2.06, -0.61, -0.4], [-0.62, -1.6, -0.1], [-0.42, -0.09, -1.6]]}, {"site": "O3", "mean": -1.76, "tensor": [[-1.68, 0.33, 0.63], [0.23, -1.85, -0.34], [0.6, -0.36, -1.75]]}, {"site": "O4", "mean": -1.78, "tensor": [[-1.7, -0.45, -0.54], [-0.5, -1.64, -0.35], [-0.52, -0.24, -2.0]]}]}, "ground_state": {"method": "r²SCAN+U", "program": "dft", "energy_above_hull_meV_per_atom": 0, "magnetic_order": "antiferromagnetic"}, "run_times": {"this_property": ["HSE06 single point (22 atoms, 12 k-points, spin-polarised): 90 s on 16 vCPUs (Intel Xeon).", "HSE06 DFPT permittivity and Born charges with their ground state (22 atoms, 12 k-points, further k-points of its own for the field's response, spin-polarised): 7.3 min on 16 vCPUs (Intel Xeon).", "Together these used 2.3 vCPU-hours."]}}